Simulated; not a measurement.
{"formula": "Cu2SnGeAs4", "space_group": "I-4", "property": "orbital make-up of the electronic states", "method": {"name": "r²SCAN, with Löwdin's projections of the states", "program": "our DFT code", "known_error": "In our tests on 61 crystals, our DFT code and VASP agreed within 0.05 eV on a centre and 1 point on a share nine times in ten, but another choice of orbitals often changes a share by 10 to 60% of itself, and typically moves a centre by 0.1 eV, or by 0.3 for an early metal's d and 0.7 for a metal's p."}, "notes": ["Our DFT code projects the states on free atoms' orbitals, made orthogonal by Löwdin's method, and our own script averages over energy, so counts and shares are approximate.", "A shell's centre is the mean energy of the middle 80% of its filled states, over all its element's atoms, and its marks are the means around their 10% and 90% points. Its count includes its share of the bonds, so a formally empty shell has one too.", "Energies are from the Fermi level, and states are counted down to −12 eV, or −17 for Sn 5s, Sn 5p, Ge 4s, Ge 4p, As 4s and As 4p. A shell may have gaps between its marks, so its centre is a mean and needn't be a level. Weight in a distant band can pull a mark far out, and the centre too.", "Densities of states are of both spins, and are converged to about 5%, except beside narrow peaks and in dips. Those at the Fermi level are averaged over about 0.1 eV, so beside a steep edge they take in its tail.", "The rest of the states lies in shells that aren't named, such as most elements' outer s, or in no orbital, as between the atoms. Most metals' empty p shells aren't projected on, so their neighbours' counts and shares take in part of that weight.", "These states are calculated without spin–orbit coupling, which would split Sn 5p."], "values": {"filled_shells": {"Cu 3d": {"electrons_per_atom": 9.7, "centre_eV": -3.0, "lower_mark_eV": -3.9, "upper_mark_eV": -1.6}, "Sn 5s": {"electrons_per_atom": 1.4, "centre_eV": -7.66, "lower_mark_eV": -12.0, "upper_mark_eV": -4.0}, "Sn 5p": {"electrons_per_atom": 2.2, "centre_eV": null, "lower_mark_eV": null, "upper_mark_eV": -1.0}, "Ge 4s": {"electrons_per_atom": 1.4, "centre_eV": -9.26, "lower_mark_eV": -12.8, "upper_mark_eV": -5.0}, "Ge 4p": {"electrons_per_atom": 2.4, "centre_eV": null, "lower_mark_eV": null, "upper_mark_eV": -1.4}, "As 4s": {"electrons_per_atom": 1.7, "centre_eV": -10.93, "lower_mark_eV": -12.6, "upper_mark_eV": -4.8}, "As 4p": {"electrons_per_atom": 3.7, "centre_eV": -3.06, "lower_mark_eV": -6.2, "upper_mark_eV": -0.7}}, "states_at_the_fermi_level_per_eV_per_atom": 0.53, "mean_states_per_eV_per_atom_in_ranges_from_the_fermi_level": {"−1.5 to 0 eV": 0.53, "−0.3 to 0 eV": 0.43, "0 to 0.3 eV": 0.48, "0 to 1.5 eV": 0.17}, "shares_at_the_fermi_level_percent": {"As 4p": 65, "Cu 3d": 19, "Sn 5p": 5, "Ge 4p": 3, "As 4s": 3, "Ge 4s": 1, "the rest": 5}, "states_at_the_fermi_level_per_eV_per_atom_of_its_element": {"Cu 3d": 0.4, "Sn 5s": 0.019, "Sn 5p": 0.22, "Ge 4s": 0.026, "Ge 4p": 0.11, "As 4s": 0.027, "As 4p": 0.69}}, "structure": {"cell": {"a": 5.664, "c": 11.226}, "sites": [["Cu", "2a", 0, 0, 0], ["Cu", "2c", 0, 0.5, 0.25], ["Sn", "2b", 0, 0, 0.5], ["Ge", "2d", 0, 0.5, 0.75], ["As", "8g", 0.2208, 0.2349, 0.132]], "relaxed_in": "r²SCAN", "starting_structure": "a calculated one from the Open Quantum Materials Database"}, "ground_state": {"method": "r²SCAN", "program": "our DFT code", "energy_above_hull_meV_per_atom": 40, "magnetic_order": "none"}, "notes_on_the_results": {"notes": ["Part of Sn 5p lies far down, among the s bands, which pull its lower mark down to −11.4 eV, and can pull its centre too, which comes out at −4.06 eV, so neither is given as a value.", "Part of Ge 4p lies far down, among the s bands, which pull its lower mark down to −11.4 eV, and can pull its centre too, which comes out at −4.59 eV, so neither is given as a value.", "Within 1.5 eV of the Fermi level the density of states, per eV and atom and averaged over about 0.1 eV, is highest (0.73) at −0.95 eV. Unaveraged, it is under 0.002, as in a gap or a very light band, from about +1.02 to +1.42 eV."]}, "run_times": {"this_property": ["Our DFT code, r²SCAN single point with density of states (8 atoms, 7×7×7 k-mesh, 13×13×13 k-mesh for the density of states): 37 s on 16 vCPUs (AMD EPYC)."]}}